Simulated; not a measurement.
{"series": "Core levels of the products of the adsorption of F2 on Si(111)", "what_changes": "how the surface is ended", "about": "These values are gathered from the members' own records, and the series may have further members that aren't given here. A pair of members is compared in the methods that have both. The methods disagree on it if two put it in opposite orders, each by more than any stated margin, and it's otherwise too close to tell if one is within that margin. Signs are counted likewise. A percentage is null where the mean size is within the margin. Agreement between methods doesn't show that they're right.", "quantities": [{"quantity": "F 1s binding energy from the clean face's vacuum level, in eV", "methods_and_checks": ["Plane-wave PAW DFT in VASP 6.6.1, as the difference of total energies with and without a core hole, corrected on a surface for the hole's periodic images. Each functional takes the same structure, which r²SCAN+rVV10 in our DFT code relaxed, mostly from a learned potential's proposal. Each element's binding energies are tied to one measured line, so the functionals' agreement on their size shows little, and it's their changes between members that test them. The runs have a frozen core, and on our test molecules r²SCAN's 2p shifts of Al, Si, P and S were on average 6 to 7% larger than all-electron PySCF's, by up to 0.6 eV, and some metals' were off by as large a share or more. A small shift whose initial- and final-state parts nearly cancel can be off by a larger one. A member with unlike atoms of an element gives the sort that its note names. Unless the quantity names an element, that atom can be of another element from one member to the next, as the one that binds comes first. Outside metals each face has its own zero, its vacuum level, so a change of binding energy between faces includes that of their potentials, and spectra wouldn't show it as it stands. Members can differ in their site and coverage, and their own records have the known errors."], "members": [{"member": "Si(111), with one CH₃ on each top Si atom", "note": "1s of F, bonded to Si of the surface", "r²SCAN": 689.48, "HSE06": 689.38, "PBEsol": 689.4}, {"member": "Si(111), with one Cl on each top Si atom", "note": "1s of F, bonded to Si of the surface; the mean of 1 at 690.45 and 1 at 691.59 in r²SCAN", "r²SCAN": 691.02, "HSE06": 690.96, "PBEsol": 690.93}, {"member": "Si(111), with one H on each top Si atom", "note": "1s of F, bonded to Si of the surface", "r²SCAN": 690.23, "HSE06": 690.12, "PBEsol": 690.19}], "agreement": {"margin": 0.1, "all methods": {"on_each_member's_sign": {"agree": 3, "disagree": 0}, "on_each_pair's_order": {"agree": 3, "disagree": 0}}, "HSE06 against r²SCAN": {"on_each_member's_sign": {"agree": 3, "disagree": 0}, "on_each_pair's_order": {"agree": 3, "disagree": 0}, "mean_difference": -0.09, "mean_absolute_difference_as_percent_of_the_mean_size": 0.0, "mean_absolute_difference_in_changes_between_members_as_percent_of_their_mean_size": 3.2}, "PBEsol against r²SCAN": {"on_each_member's_sign": {"agree": 3, "disagree": 0}, "on_each_pair's_order": {"agree": 3, "disagree": 0}, "mean_difference": -0.07, "mean_absolute_difference_as_percent_of_the_mean_size": 0.0, "mean_absolute_difference_in_changes_between_members_as_percent_of_their_mean_size": 3.2}}}, {"quantity": "shift from free F2's F bonded to F, in eV", "methods_and_checks": ["Plane-wave PAW DFT in VASP 6.6.1, as the difference of total energies with and without a core hole, corrected on a surface for the hole's periodic images. Each functional takes the same structure, which r²SCAN+rVV10 in our DFT code relaxed, mostly from a learned potential's proposal. Each element's binding energies are tied to one measured line, so the functionals' agreement on their size shows little, and it's their changes between members that test them. The runs have a frozen core, and on our test molecules r²SCAN's 2p shifts of Al, Si, P and S were on average 6 to 7% larger than all-electron PySCF's, by up to 0.6 eV, and some metals' were off by as large a share or more. A small shift whose initial- and final-state parts nearly cancel can be off by a larger one. A member with unlike atoms of an element gives the sort that its note names. Unless the quantity names an element, that atom can be of another element from one member to the next, as the one that binds comes first. Outside metals each face has its own zero, its vacuum level, so a change of binding energy between faces includes that of their potentials, and spectra wouldn't show it as it stands. Members can differ in their site and coverage, and their own records have the known errors."], "members": [{"member": "Si(111), with one CH₃ on each top Si atom", "note": "1s of F, bonded to Si of the surface; counted from free F2's F bonded to F", "r²SCAN": -7.27, "HSE06": -7.36, "PBEsol": -7.44}, {"member": "Si(111), with one Cl on each top Si atom", "note": "1s of F, bonded to Si of the surface; the mean of 1 at -6.30 and 1 at -5.15 in r²SCAN; counted from free F2's F bonded to F", "r²SCAN": -5.72, "HSE06": -5.77, "PBEsol": -5.91}, {"member": "Si(111), with one H on each top Si atom", "note": "1s of F, bonded to Si of the surface; counted from free F2's F bonded to F", "r²SCAN": -6.51, "HSE06": -6.62, "PBEsol": -6.66}], "agreement": {"margin": 0.1, "all methods": {"on_each_member's_sign": {"agree": 3, "disagree": 0}, "on_each_pair's_order": {"agree": 3, "disagree": 0}}, "HSE06 against r²SCAN": {"on_each_member's_sign": {"agree": 3, "disagree": 0}, "on_each_pair's_order": {"agree": 3, "disagree": 0}, "mean_difference": -0.0833, "mean_absolute_difference_as_percent_of_the_mean_size": 1.3, "mean_absolute_difference_in_changes_between_members_as_percent_of_their_mean_size": 3.9}, "PBEsol against r²SCAN": {"on_each_member's_sign": {"agree": 3, "disagree": 0}, "on_each_pair's_order": {"agree": 3, "disagree": 0}, "mean_difference": -0.17, "mean_absolute_difference_as_percent_of_the_mean_size": 2.6, "mean_absolute_difference_in_changes_between_members_as_percent_of_their_mean_size": 2.6}}}, {"quantity": "shift from the substrate's own line, of a surface atom that the species has changed, in eV", "methods_and_checks": ["Plane-wave PAW DFT in VASP 6.6.1, as the difference of total energies with and without a core hole, corrected on a surface for the hole's periodic images. Each functional takes the same structure, which r²SCAN+rVV10 in our DFT code relaxed, mostly from a learned potential's proposal. Each element's binding energies are tied to one measured line, so the functionals' agreement on their size shows little, and it's their changes between members that test them. The runs have a frozen core, and on our test molecules r²SCAN's 2p shifts of Al, Si, P and S were on average 6 to 7% larger than all-electron PySCF's, by up to 0.6 eV, and some metals' were off by as large a share or more. A small shift whose initial- and final-state parts nearly cancel can be off by a larger one. A member with unlike atoms of an element gives the sort that its note names. Unless the quantity names an element, that atom can be of another element from one member to the next, as the one that binds comes first. Outside metals each face has its own zero, its vacuum level, so a change of binding energy between faces includes that of their potentials, and spectra wouldn't show it as it stands. Members can differ in their site and coverage, and their own records have the known errors."], "members": [{"member": "Si(111), with one CH₃ on each top Si atom", "note": "2p3/2 of surface Si bonded to 3 Si, and to F of the species", "r²SCAN": 1.16, "HSE06": 1.16, "PBEsol": 1.03}, {"member": "Si(111), with one Cl on each top Si atom", "note": "2p3/2 of surface Si bonded to 3 Si, and to F of the species; the mean of 1 at 0.75 and 1 at 1.17 in r²SCAN", "r²SCAN": 0.96, "HSE06": 0.95, "PBEsol": 0.86}, {"member": "Si(111), with one H on each top Si atom", "note": "2p3/2 of surface Si bonded to 2 Si, and to 2 F of the species", "r²SCAN": 2.16, "HSE06": 2.16, "PBEsol": 1.93}], "agreement": {"margin": 0.1, "all methods": {"on_each_member's_sign": {"agree": 3, "disagree": 0}, "on_each_pair's_order": {"agree": 3, "disagree": 0}}, "HSE06 against r²SCAN": {"on_each_member's_sign": {"agree": 3, "disagree": 0}, "on_each_pair's_order": {"agree": 3, "disagree": 0}, "mean_difference": -0.00333, "mean_absolute_difference_as_percent_of_the_mean_size": 0.2, "mean_absolute_difference_in_changes_between_members_as_percent_of_their_mean_size": 0.8}, "PBEsol against r²SCAN": {"on_each_member's_sign": {"agree": 3, "disagree": 0}, "on_each_pair's_order": {"agree": 3, "disagree": 0}, "mean_difference": -0.153, "mean_absolute_difference_as_percent_of_the_mean_size": 10.7, "mean_absolute_difference_in_changes_between_members_as_percent_of_their_mean_size": 10.8}}}]}